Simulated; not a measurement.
{"material": "HfO2 with La on 6.25% of the cation sites and compensating vacancies on 1.56% of the O sites, with the dopants filling adjacent cation planes in turn, normal to the polar phase's b axis, stress-free", "wanted": "its permittivity, stiffness and piezoelectric constants", "series": ["HfO2 with 2 La on cation sites and 1 anion vacancy, in a cell of 32 formula units, stress-free: the dopants' arrangement changes", "HfO2 with 2 X on cation sites and 1 anion vacancy, in a cell of 32 formula units, with the dopants filling adjacent cation planes in turn, normal to the polar phase's b axis, stress-free: the element X changes", "HfO2 with 2n La on cation sites and n anion vacancies, in a cell of 32 formula units, with the dopants filling adjacent cation planes in turn, normal to the polar phase's b axis, stress-free: the number n changes"], "method": "Plane-wave PAW DFT in our DFT code, at 0 K, in a neutral periodic cell of 32 formula units, Hf30La2O63, with a smooth cutoff centred at 570 eV (510 in HSE06). Structures were searched with the learned potential PET-MAD, and relaxed on the forces of r²SCAN+rVV10. Vacancies and guest anions are on the lowest sites that a search of each stress-free phase found. The search for the tetragonal phase leans against forms in which Hf and Zr lose their eighth bond, so such a form can lie lower. The cell's edges are relaxed and its angles held, but for the monoclinic one. Values in r²SCAN, PBEsol, LDA and HSE06 are each relaxed again in that functional, on its own lattice. Gaps are between the last filled and the first empty level on four k-points that include Γ, after a search for lower electronic states. Optical permittivities and Born charges are by perturbation theory, on k-points that our DFT code refines. The ions' harmonic response, the stiffness and the Berry phases are by finite differences on the k-point (¼, ¼, ¼), and in HSE06 on those four points.", "definitions": "Permittivities are relative and at fixed strain, stiffnesses are at fixed field, and piezoelectric constants are the proper ones. All are those of one domain, with no part from moving walls, hopping defects or a change of phase. Axes 1, 2 and 3 are x, y and z, which lie along or near each cell's a, b and c. In the polar phase a is the long axis, and c points along the polarisation as counted from the fluorite structure. The tetragonal phase has a cell like the fluorite's, and its fourfold axis is that of its largest shift, which is usually a. d33f is along c, with the plane across it clamped. A mean is a third of the trace. The effective polar frequency is that at which one vibration with all the Born charges' strength would give the ions' part of the permittivity. The shifts are means along axis 3, for a field or a strain along it, and linearity is tested only there. Coordinations are Hoppe's effective ones.", "known_errors": ["Mean errors of r²SCAN+rVV10 against measurements at room temperature, with marks that were set beforehand: monoclinic and polar fluorites' static permittivity, 17% on 4 values (mark 25%); bulk yttria-stabilised zirconia's static permittivity, 21% on 4 values (mark 20%) and 44% on 1 change with doping, which misses; doped tetragonal and cubic films' static permittivity, 41% on 6 values (mark 25%), which misses; yttria-stabilised zirconia's optical permittivity, 9% on 1 value (mark 10%).", "For HfO2 and its alloys alone, the sizes were off by these amounts: static permittivity −31 to +145% (8 values).", "For ZrO2 and its alloys alone, the sizes were off by these amounts: static permittivity −11 to +27% (6 values); optical permittivity +9% (1 value).", "Laboratories differ by up to about half on these permittivities. Stiffnesses, piezoelectric constants, strained films and uncompensated vacancies weren't checked against measurements.", "Against denser k-meshes, in one or two doped cells, the semilocal permittivities, stiffnesses and e33 moved by 0.2% at most, and the shears' e by under 2%, but the one k-point splits tetragonal HfO2's two equal principal values by up to 6%.", "In 16 polar cells VASP, along our DFT code's patterns of shifts, differed on average by 2.9% in the ions' part of ε33, 3.7% in e33 and 0.6% in C33.", "In 3 doped hafnias, the standard deviation between two or three quasi-random arrangements was 0 to 2% in the monoclinic phase's mean static permittivity, 1 to 5% in the polar one's, 18 to 39% in the tetragonal one's and 7 to 43% in e33.", "In 5 doped zirconias, the standard deviation between two or three quasi-random arrangements was 0 to 1% in the monoclinic phase's mean static permittivity, 1 to 10% in the polar one's, 2 to 7% in the tetragonal one's and 3 to 32% in e33."], "doubts": ["Some of these results are doubtful; see the notes after them."], "phases": {"polar orthorhombic (Pca2₁)": {"mean_static_permittivity": {"r²SCAN+rVV10": 22.5, "r²SCAN": 23.3, "PBEsol": 24.0, "LDA": 22.7, "HSE06": 22.5}, "static_permittivity_11_22_33": {"r²SCAN+rVV10": [20.0, 23.7, 23.8], "r²SCAN": [20.6, 24.8, 24.6], "PBEsol": [21.2, 25.7, 25.1], "LDA": [20.1, 24.3, 23.8], "HSE06": [19.8, 23.7, 24.2]}, "mean_optical_permittivity": {"r²SCAN+rVV10": 4.71, "r²SCAN": 4.68, "PBEsol": 5.11, "LDA": 5.14, "HSE06": 4.39}, "e33_C_per_m2": {"r²SCAN+rVV10": -1.7, "r²SCAN": -1.54, "PBEsol": -1.6, "LDA": -1.84, "HSE06": -1.56}, "e31_C_per_m2": {"r²SCAN+rVV10": -1.88, "r²SCAN": -2.21, "PBEsol": -1.83, "LDA": -1.53, "HSE06": -2.29}, "e32_C_per_m2": {"r²SCAN+rVV10": -1.51, "r²SCAN": -1.53, "PBEsol": -1.46, "LDA": -1.42, "HSE06": -1.51}, "e15_C_per_m2": {"r²SCAN+rVV10": -0.37, "r²SCAN": -0.47, "PBEsol": -0.36, "LDA": -0.26, "HSE06": -0.49}, "e24_C_per_m2": {"r²SCAN+rVV10": 0.57, "r²SCAN": 0.53, "PBEsol": 0.61, "LDA": 0.68, "HSE06": 0.43}, "d33_pm_per_V": {"r²SCAN+rVV10": -3.0, "r²SCAN": -2.2, "PBEsol": -2.8, "LDA": -3.8, "HSE06": -2.3}, "d31_pm_per_V": {"r²SCAN+rVV10": -3.7, "r²SCAN": -5.5, "PBEsol": -3.8, "LDA": -2.2, "HSE06": -6.1}, "d32_pm_per_V": {"r²SCAN+rVV10": -1.6, "r²SCAN": -1.5, "PBEsol": -1.7, "LDA": -1.5, "HSE06": -1.3}, "d15_pm_per_V": {"r²SCAN+rVV10": -4.4, "r²SCAN": -6.2, "PBEsol": -4.6, "LDA": -3.0, "HSE06": -6.8}, "d24_pm_per_V": {"r²SCAN+rVV10": 6.1, "r²SCAN": 5.8, "PBEsol": 7.1, "LDA": 7.4, "HSE06": 4.7}, "d33f_pm_per_V": {"r²SCAN+rVV10": -4.61, "r²SCAN": -4.11, "PBEsol": -4.49, "LDA": -5.08, "HSE06": -4.12}, "C11_C22_C33_GPa": {"r²SCAN+rVV10": [362, 384, 374], "r²SCAN": [334, 380, 379], "PBEsol": [347, 368, 362], "LDA": [385, 387, 370], "HSE06": [324, 385, 384]}, "C23_C13_C12_GPa": {"r²SCAN+rVV10": [129, 104, 142], "r²SCAN": [127, 94, 130], "PBEsol": [126, 104, 138], "LDA": [135, 119, 157], "HSE06": [125, 88, 125]}, "C44_C55_C66_GPa": {"r²SCAN+rVV10": [94, 85, 121], "r²SCAN": [91, 78, 116], "PBEsol": [86, 78, 114], "LDA": [92, 88, 124], "HSE06": [92, 74, 115]}, "Hill_bulk_and_shear_moduli_GPa": {"r²SCAN+rVV10": [207, 108], "r²SCAN": [198, 104], "PBEsol": [201, 101], "LDA": [218, 108], "HSE06": [195, 104]}, "gap_eV": {"r²SCAN+rVV10": 3.97, "r²SCAN": 4.04, "PBEsol": 3.52, "LDA": 3.47, "HSE06": 5.15}, "lattice_constants_A": {"r²SCAN+rVV10": [5.263, 5.048, 5.086], "r²SCAN": [5.282, 5.06, 5.102], "PBEsol": [5.259, 5.047, 5.083], "LDA": [5.211, 5.007, 5.038], "HSE06": [5.281, 5.064, 5.104]}, "what_explains_them_in_r²SCAN+rVV10": {"volume_per_cation_site_A3": 33.78, "density_g_per_cm3": 10.2, "by_element": {"La": {"coordination": 6.8, "bond_A": 2.4, "bader_charge_e": 2.14, "mean_born_charge_e": 4.27, "shift_against_O_pm_per_MV_per_cm": 1.06, "shift_against_O_pm_per_percent_of_strain": -2.19}, "Hf": {"coordination": 6.6, "bond_A": 2.129, "bader_charge_e": 2.72, "mean_born_charge_e": 5.18, "shift_against_O_pm_per_MV_per_cm": 0.79, "shift_against_O_pm_per_percent_of_strain": -1.15}, "O": {"coordination": 3.3, "bond_A": 2.134, "bader_charge_e": -1.37, "mean_born_charge_e": -2.6}}, "largest_shear_stress_that_the_held_shape_leaves_GPa": 0.7, "anions'_mean_polar_shift_A": 0.277, "vacancies'_and_guest_anions'_sites": [{"what": "anion vacancy", "bonded_sites": ["Hf", "Hf", "La"], "nearest_dopant_A": 2.0}], "effective_polar_frequency_per_cm": 293, "ions'_part_of_the_permittivity_33": {"linear": 19.1, "between fields of ±1 MV/cm": 19.1}, "with_the_ions_clamped": {"e33_C_per_m2": 0.57, "C33_GPa": 437}, "ions'_part_of_e33_C_per_m2": {"linear": -2.27, "between strains of ±0.5%": -2.27}}}, "tetragonal (P4₂/nmc)": {"mean_static_permittivity": {"r²SCAN+rVV10": 30.6, "r²SCAN": 28.3, "PBEsol": 31.7, "LDA": 28.8, "HSE06": 27.9}, "static_permittivity's_principal_values": {"r²SCAN+rVV10": [23.2, 27.0, 41.7], "r²SCAN": [23.9, 28.1, 32.8], "PBEsol": [24.9, 28.7, 41.5], "LDA": [25.6, 28.9, 32.0], "HSE06": [23.2, 26.9, 33.6]}, "mean_optical_permittivity": {"r²SCAN+rVV10": 4.72, "r²SCAN": 4.7, "PBEsol": 5.13, "LDA": 5.17, "HSE06": 4.41}, "Hill_bulk_and_shear_moduli_GPa": {"r²SCAN+rVV10": [221, 84]}, "gap_eV": {"r²SCAN+rVV10": 4.58, "r²SCAN": 4.6, "PBEsol": 4.06, "LDA": 4.1, "HSE06": 5.78}, "lattice_constants_A": {"r²SCAN+rVV10": [5.148, 5.109, 5.126], "r²SCAN": [5.166, 5.121, 5.138], "PBEsol": [5.143, 5.106, 5.123], "LDA": [5.079, 5.061, 5.081], "HSE06": [5.164, 5.121, 5.137]}, "share_of_Hf_and_Zr_with_eight_bonds_of_those_that_vacancies_allow": {"r²SCAN+rVV10": 0.27, "r²SCAN": 0.19, "PBEsol": 0.27, "LDA": 0.38, "HSE06": 0.23}, "what_explains_them_in_r²SCAN+rVV10": {"volume_per_cation_site_A3": 33.71, "density_g_per_cm3": 10.223, "by_element": {"La": {"coordination": 7.3, "bond_A": 2.427, "bader_charge_e": 2.16, "mean_born_charge_e": 4.28, "shift_against_O_pm_per_MV_per_cm": 1.38}, "Hf": {"coordination": 6.6, "bond_A": 2.133, "bader_charge_e": 2.73, "mean_born_charge_e": 5.21, "shift_against_O_pm_per_MV_per_cm": 1.62}, "O": {"coordination": 3.3, "bond_A": 2.141, "bader_charge_e": -1.37, "mean_born_charge_e": -2.62}}, "largest_shear_stress_that_the_held_shape_leaves_GPa": 1.2, "anions'_mean_tetragonal_shift_along_a_b_c_A": [0.21, 0.04, 0.11], "vacancies'_and_guest_anions'_sites": [{"what": "anion vacancy", "bonded_sites": ["Hf", "Hf", "Hf", "La"], "nearest_dopant_A": 2.4}], "effective_polar_frequency_per_cm": 242, "ions'_part_of_the_permittivity_33": {"linear": 33.4, "between fields of ±1 MV/cm": 37.7}}}, "monoclinic (P2₁/c)": {"mean_static_permittivity": {"r²SCAN+rVV10": 18.2, "r²SCAN": 18.6, "PBEsol": 19.1, "LDA": 18.2, "HSE06": 17.9}, "static_permittivity's_principal_values": {"r²SCAN+rVV10": [15.3, 19.1, 20.2], "r²SCAN": [15.7, 19.6, 20.6], "PBEsol": [16.0, 20.0, 21.3], "LDA": [15.2, 19.1, 20.4], "HSE06": [15.4, 18.7, 19.7]}, "mean_optical_permittivity": {"r²SCAN+rVV10": 4.58, "r²SCAN": 4.54, "PBEsol": 4.95, "LDA": 4.99, "HSE06": 4.25}, "Hill_bulk_and_shear_moduli_GPa": {"r²SCAN+rVV10": [171, 96]}, "gap_eV": {"r²SCAN+rVV10": 4.04, "r²SCAN": 4.13, "PBEsol": 3.58, "LDA": 3.5, "HSE06": 5.27}, "lattice_constants_A": {"r²SCAN+rVV10": [5.27, 5.115, 5.217], "r²SCAN": [5.308, 5.141, 5.218], "PBEsol": [5.284, 5.124, 5.209], "LDA": [5.224, 5.074, 5.172], "HSE06": [5.322, 5.158, 5.21]}, "what_explains_them_in_r²SCAN+rVV10": {"angles_deg": [90.0, 90.0, 98.6], "volume_per_cation_site_A3": 34.76, "density_g_per_cm3": 9.912, "by_element": {"La": {"coordination": 6.3, "bond_A": 2.374, "bader_charge_e": 2.14, "mean_born_charge_e": 4.28, "shift_against_O_pm_per_MV_per_cm": 0.73}, "Hf": {"coordination": 6.6, "bond_A": 2.125, "bader_charge_e": 2.72, "mean_born_charge_e": 5.12, "shift_against_O_pm_per_MV_per_cm": 0.53}, "O": {"coordination": 3.3, "bond_A": 2.132, "bader_charge_e": -1.36, "mean_born_charge_e": -2.57}}, "largest_shear_stress_that_the_held_shape_leaves_GPa": 0.6, "vacancies'_and_guest_anions'_sites": [{"what": "anion vacancy", "bonded_sites": ["Hf", "Hf", "La"], "nearest_dopant_A": 2.1}], "effective_polar_frequency_per_cm": 330, "ions'_part_of_the_permittivity_33": {"linear": 14.5, "between fields of ±1 MV/cm": 14.5}}}}, "changes": {"from": "HfO2 with La on 6.25% of the cation sites and compensating vacancies on 1.56% of the O sites, stress-free", "the polar phase's mean static permittivity": {"r²SCAN+rVV10": 0.5, "r²SCAN": 0.5, "PBEsol": 0.7, "LDA": 0.7, "HSE06": 0.5, "methods_agree_on_the_sign": "yes"}, "the polar phase's e33, in C/m²": {"r²SCAN+rVV10": -0.24, "r²SCAN": -0.19, "PBEsol": -0.2, "LDA": -0.3, "HSE06": -0.19, "methods_agree_on_the_sign": "yes"}, "the polar phase's d33 with its plane clamped, in pm/V": {"r²SCAN+rVV10": -0.68, "r²SCAN": -0.49, "PBEsol": -0.56, "LDA": -0.92, "HSE06": -0.5, "methods_agree_on_the_sign": "yes"}, "the tetragonal phase's mean static permittivity": {"r²SCAN+rVV10": -8.8, "r²SCAN": -5.5, "PBEsol": -7.2, "LDA": -5.1, "HSE06": -6.5, "methods_agree_on_the_sign": "yes", "note": "In at least one method the other case's tetragonal cell is far from its pure phase."}, "the monoclinic phase's mean static permittivity": {"r²SCAN+rVV10": 0.1, "r²SCAN": 0.1, "PBEsol": 0.1, "LDA": 0.1, "HSE06": 0.0, "methods_agree_on_the_sign": "too close to tell"}}, "r²SCAN+rVV10_structure_of_the_polar_phase": {"cell_A": [[10.526, 0.0, 0.0], [0.0, 10.097, 0.0], [0.0, 0.0, 10.171]], "fractional_positions": {"La": "0.9957 0.0107 0.0034; 0.9917 0.0010 0.4964", "Hf": "0.0126 0.7577 0.7497; 0.0152 0.7508 0.2483; 0.9786 0.4875 0.9966; 0.9820 0.4939 0.5041; 0.0151 0.2675 0.7504; 0.0117 0.2688 0.2659; 0.7644 0.9898 0.7485; 0.7632 0.9866 0.2430; 0.7370 0.7591 0.9996; 0.7341 0.7607 0.5002; 0.7628 0.4912 0.7482; 0.7640 0.4900 0.2493; 0.7252 0.2558 0.9959; 0.7262 0.2580 0.5011; 0.4817 0.9867 0.0008; 0.4818 0.9888 0.5013; 0.5170 0.7586 0.7494; 0.5168 0.7566 0.2517; 0.4885 0.4944 0.9999; 0.4840 0.4921 0.4983; 0.5139 0.2567 0.7475; 0.5156 0.2543 0.2510; 0.2640 0.9857 0.7544; 0.2646 0.9840 0.2563; 0.2341 0.7517 0.9991; 0.2338 0.7535 0.4994; 0.2675 0.4960 0.7495; 0.2673 0.4867 0.2483; 0.2537 0.2624 0.9908; 0.2368 0.2619 0.5040", "O": "0.8654 0.8547 0.8732; 0.8712 0.8438 0.6301; 0.8607 0.8492 0.3677; 0.8770 0.8402 0.1260; 0.9321 0.5854 0.8198; 0.8129 0.5869 0.5669; 0.9325 0.5806 0.3179; 0.8132 0.5824 0.0673; 0.8614 0.3533 0.8758; 0.8801 0.3577 0.6264; 0.8658 0.3490 0.3782; 0.8889 0.3454 0.1232; 0.9254 0.0967 0.7936; 0.7967 0.0919 0.5677; 0.9390 0.0864 0.2633; 0.7924 0.0852 0.0581; 0.6133 0.8941 0.8767; 0.6284 0.8959 0.6245; 0.6145 0.8921 0.3750; 0.6302 0.8917 0.1245; 0.6831 0.6594 0.8192; 0.5659 0.6591 0.5697; 0.6809 0.6544 0.3193; 0.5672 0.6589 0.0718; 0.6134 0.3946 0.8726; 0.6293 0.3946 0.6249; 0.6149 0.3931 0.3735; 0.6350 0.3904 0.1245; 0.6732 0.1582 0.8177; 0.5557 0.1630 0.5671; 0.6824 0.1567 0.3186; 0.5521 0.1594 0.0695; 0.3669 0.8540 0.8773; 0.3844 0.8564 0.6283; 0.3695 0.8501 0.3783; 0.3853 0.8552 0.1268; 0.4334 0.5937 0.8233; 0.3194 0.5901 0.5721; 0.4310 0.5866 0.3184; 0.3152 0.5821 0.0689; 0.3705 0.3591 0.8692; 0.3818 0.3564 0.6227; 0.3661 0.3525 0.3711; 0.3900 0.3557 0.1218; 0.4210 0.0969 0.8307; 0.3120 0.0888 0.5761; 0.4288 0.0878 0.3212; 0.2914 0.0878 0.0772; 0.1229 0.8814 0.8722; 0.1417 0.8817 0.6317; 0.1262 0.8770 0.3681; 0.1414 0.8746 0.1304; 0.1791 0.6528 0.8227; 0.0621 0.6619 0.5677; 0.1825 0.6465 0.3234; 0.0695 0.6428 0.0753; 0.1206 0.3918 0.8825; 0.1325 0.4091 0.6305; 0.1191 0.3959 0.3814; 0.1361 0.3525 0.1283; 0.1666 0.1481 0.8443; 0.0749 0.1854 0.5818; 0.1713 0.1486 0.3341"}}, "notes_on_the_results": {"doubts": ["In every method the tetragonal cell has distorted with the cell's own period, and only 19 to 38% of the Hf and Zr that could have eight bonds keep them. That can halve its permittivity."]}, "run_times": ["one phase's search with PET-MAD, and its r²SCAN+rVV10 relaxations in our DFT code, 6 runs (95 atoms): 528 to 3,797 s each on 8 vCPUs (AMD EPYC, Intel Xeon).", "r²SCAN+rVV10 relaxations and responses to fields and strains, for 3 phases, in our DFT code (95 atoms): 4,038 s on 16 vCPUs (AMD EPYC).", "the phases relaxed again in r²SCAN, in our DFT code, with steps from PET-MAD (95 atoms): 306 s on 8 vCPUs (Intel Xeon).", "r²SCAN relaxations and responses to fields and strains, for 3 phases, in our DFT code (95 atoms): 2,867 s on 16 vCPUs (AMD EPYC 9755).", "the phases relaxed again in PBEsol, in our DFT code, with steps from PET-MAD (95 atoms): 1,115 s on 8 vCPUs (Intel Xeon).", "PBEsol relaxations and responses to fields and strains, for 3 phases, in our DFT code (95 atoms): 1,734 s on 16 vCPUs (AMD EPYC).", "the phases relaxed again in LDA, in our DFT code, with steps from PET-MAD (95 atoms): 195 s on 8 vCPUs (Intel Xeon).", "LDA relaxations and responses to fields and strains, for 3 phases, in our DFT code (95 atoms): 1,247 s on 16 vCPUs (Intel Xeon).", "HSE06 relaxations and responses to fields and strains, for 3 phases, in our DFT code (95 atoms): 516 s on one H100."]}